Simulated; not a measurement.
{"step": "CH3CH2CH2CH3* → CH3CH2CH2CH2* + H*", "face": "θ-CuAl₂(101)", "about": "Part of a network of reactions for the thermal atomic layer deposition of CuAl2 on itself. The slab was cut from the crystal at rev-vdW-DF2's lattice (a = 6.044, c = 4.870 Å), and is 6.3 Å thick, with its lowest 42% of atoms held and Al and Cu outermost. In rev-vdW-DF2 its surface energy is 20% above that of the lowest face that was tried, (001), at chemical potentials midway between those of the film's equilibria with its two neighbouring solids. In rev-vdW-DF2's tests of this slab with Cl, CO and an adatom, a finer k-mesh than the energies' moved an energy of adsorption by up to 0.03 eV (2.5%), a wider cell (where the site was the same) by 0.01 eV (1.1%), and more held layers by 0.11 eV (10.4%), where the percentages are of those energies' mean size. By rev-vdW-DF2's static energies this ending would take up more Al even at the film's Al-poor limit, so a lone fragment here binds to a face that would probably be partly covered. The film is taken to be this form of the crystal, though it may grow in another, or be amorphous.", "method": "Plane-wave PAW DFT in our DFT code. rev-vdW-DF2 made the structures and vibrations, from starts that learned potentials proposed, and r²SCAN+rVV10, optB88-vdW and RPBE are single points on those structures. optB88-vdW is close kin to rev-vdW-DF2, so their agreement shows little, and RPBE has no dispersion, so it binds large fragments too weakly. A star marks what is adsorbed. Each fragment is alone in its cell on a clean face, where a film that grows is crowded and rough. Energies are electronic, with no zero-point energy unless they say so. The slab is Al48Cu24, with its lowest 30 atoms held, in a cell of 1.41 nm² by 25 Å, with a dipole correction. Its k-mesh is 2×2 shifted for structures and 3×3 shifted for energies, which are extrapolated from a Gaussian smearing of 0.2 eV. Each energy had a search for lower electronic states. rev-vdW-DF2's also tested for a magnet, and the other methods have spin only where it found one. Wavenumbers are with the slab held still, so by the reduced mass the stretch of a bond to one of its atoms is too low, by up to about half where that atom is much the lighter. Reactants and products are each at their lowest found, and apart, from runs that aren't among those timed here. Free molecules and solids were relaxed in rev-vdW-DF2 too, in cells and meshes of their own, and each method has one cutoff for them and the slab. Atoms count as bonded within 1.22 times the sum of their covalent radii plus 0.1 Å, and hollows of different stacking aren't told apart.", "search": "The learned potential PET-MAD began 18 scans and 40 guesses with the bonds half made, and refined the lowest, which it also tried at 24 other places. Another learned potential climbed from 32 copies of the lowest tops. DFT tried 4 of the lowest paths, and a lower one may exist. Moves between sites and conformers are taken to be faster than the step. One calculator jumped between all these structures, which is the likely cause of any warning on its trajectory's energy.", "known_errors": ["Against 15 barriers of small molecules on Ru, Rh, Ir and NiAl, derived from measurements (three are those of functionals that match molecular beams, one of them RPBE), the mean absolute error was 0.41 eV (46% of the mean size) in rev-vdW-DF2, 0.50 (55%) in r²SCAN+rVV10, 0.35 (39%) in optB88-vdW and 0.16 (18%) in RPBE. On average rev-vdW-DF2 put the 7 from the gas 0.56 eV (77%) too low, the 5 splittings on the surface 0.29 eV (31%) too low and the 3 recombinations 0.28 eV (22%) too high. In rev-vdW-DF2, 29 differences between them of over 0.2 eV (0.87 on average) were 58% off, and 86% had the right sign. So rev-vdW-DF2 missed our pass mark (0.2 eV and 25%, with differences under 50% off and 85% right in sign). RPBE met it. Trends between faces are barely tested. No measured case had a halogen, a precursor or a large ligand, or was on Mo or a silicide.", "A random 162 steps were searched again on PET-MAD alone, about three times as hard and from another seed. In rev-vdW-DF2 its top was over 0.1 eV lower (about 14% of a typical barrier) in 24, and that much higher in 11. Only 10 of the lower ones were converged saddles that lead to the products, and those were at most 0.5 eV lower.", "As a test of the program alone, VASP made r²SCAN+rVV10 single points on the same structures for 1099 steps of smaller fragments without spin. Its barriers differed from our DFT code's by a mean 0.004 eV (0.6% of their mean size), and by at most 0.03."], "outcome": "The top is a saddle that was converged on DFT's forces, with a negative curvature along its mode. DFT relaxations from its two sides gave the structures before and after it. Those could stop at 0.05 eV/Å, so either may be a shelf and no true minimum.", "top_above_the_reactants_eV": {"rev-vdW-DF2": 1.58, "r²SCAN+rVV10": 1.47, "optB88-vdW": 1.65, "RPBE": 1.9, "range": "0.43 eV, 26% of their mean size (0.18 eV without RPBE)"}, "top_above_the_free_molecule_eV": {"rev-vdW-DF2": 1.24, "r²SCAN+rVV10": 1.13, "optB88-vdW": 1.22, "RPBE": 2.08, "range": "0.95 eV, 67% of their mean size (0.11 eV without RPBE)", "signs": "agree"}, "reaction_energy_eV": {"rev-vdW-DF2": 0.19, "r²SCAN+rVV10": -0.05, "optB88-vdW": 0.21, "RPBE": 0.43, "range": "0.48 eV, 218% of their mean size (0.26 eV without RPBE)", "signs": "differ"}, "rates": {"about": "By transition-state theory, at kT/h over the highest in free energy of the top and the two sides, with no tunnelling, diffusion or count of equivalent paths. Where two fragments meet, a constant is per site, and is to be multiplied by both coverages. The adsorbate's atoms vibrate harmonically on a rigid slab, with imaginary modes and those under 50 cm⁻¹ raised to that, which understates the entropy of what is loosely bound.", "°C": [200, 300, 400], "forward": {"rev-vdW-DF2_zero_point_change_to_the_top_eV": -0.17, "rev-vdW-DF2_prefactor_over_the_top_at_300_°C_per_s": "2.4e+11", "log10_rate_constant_per_s": {"rev-vdW-DF2": [-3.6, -1.0, 0.9], "r²SCAN+rVV10": [-2.5, 0.0, 1.7], "optB88-vdW": [-4.3, -1.6, 0.4], "RPBE": [-7.0, -3.8, -1.5], "range": [4.5, 3.8, 3.2], "range_without_RPBE": [1.8, 1.6, 1.3]}}, "backward": {"rev-vdW-DF2_zero_point_change_to_the_top_eV": -0.04, "rev-vdW-DF2_prefactor_over_the_top_at_300_°C_per_s": "4.7e+12", "log10_rate_constant_per_s": {"rev-vdW-DF2": [-1.8, 0.8, 2.6], "r²SCAN+rVV10": [-3.2, -0.4, 1.6], "optB88-vdW": [-2.3, 0.3, 2.2], "RPBE": [-2.6, 0.1, 2.0], "range": [1.4, 1.2, 1.0], "range_without_RPBE": [1.4, 1.2, 1.0]}}, "from_the_gas": {"about": "Of an ideal gas that is trapped at every collision, and then either leaves or takes this step, on 15 sites a nm².", "collisions_per_site_and_s_at_10_Pa": [11000.0, 9600.0, 8900.0], "log10_chance_per_collision": {"rev-vdW-DF2": [-15.7, -13.5, -12.0], "r²SCAN+rVV10": [-14.6, -12.6, -11.2], "optB88-vdW": [-15.5, -13.4, -11.8], "RPBE": [-24.7, -20.9, -18.3], "range": [10.1, 8.3, 7.1], "range_without_RPBE": [1.1, 0.9, 0.8]}}}, "in_rev-vdW-DF2": {"apart": {"CH3CH2CH2CH3*": "no bond to the slab", "CH3CH2CH2CH2*": "C to 1 Al", "H*": "H to 1 Al and 1 Cu"}, "along_the_path": {"before": {"eV_against_the_top_on_the_structures_mesh": -1.49, "parting_C1–H3_Å": 1.1, "bonded": "no bond to the slab"}, "top": {"eV_against_the_top_on_the_structures_mesh": 0.0, "parting_C1–H3_Å": 1.64, "bonded": "C to 1 Al; H to 1 Al and 1 Cu"}, "after": {"eV_against_the_top_on_the_structures_mesh": -0.94, "parting_C1–H3_Å": 2.83, "bonded": "C to 1 Al; H to 1 Al and 1 Cu"}}, "at_the_top": {"bonds_to_the_slab_Å": {"C1–Al(s)": [2.28], "H3–Cu(s)": [1.7], "H3–Al(s)": [1.78]}, "own_bonds_Å": {"C1–C5": 1.52, "C5–C8": 1.53, "C8–C11": 1.53}, "bader_charge_e": -0.57, "bader_charges_e": {"C1": -0.38, "C5": 0.06, "C8": 0.04, "C11": 0.02}, "work_function_eV": {"clean": 4.6, "with_it": 4.23}, "d_band_centre_of_the_bonded_atoms_when_clean_eV": -3.3, "largest_move_of_a_slab_atom_Å": 0.16, "wavenumbers_cm-1": "918i 34 57 78 108 134 208 265 288 324 418 560 713 773 833 845 952 967 1005 1055 1099 1124 1206 1265 1293 1318 1330 1365 1407 1417 1420 1443 1451 2847 2897 2928 2932 2943 2952 2987 2999 3009", "structure_Å": "C1 0.00 0.00 2.21; H2 -0.83 0.71 2.34; H3 0.73 -0.74 0.95; H4 -0.38 -1.00 2.45; C5 1.25 0.40 2.98; H6 1.04 0.31 4.06; H7 2.06 -0.32 2.76; C8 1.73 1.82 2.68; H9 1.93 1.92 1.59; H10 2.71 1.97 3.16; C11 0.76 2.91 3.12; H12 1.18 3.91 2.92; H13 -0.20 2.85 2.60; H14 0.56 2.85 4.20; Al(s) -0.03 0.56 0.01; Cu(s) 1.51 -1.49 -0.37"}}, "notes": ["In RPBE the reactant lies above the free molecule at this structure, so that method's rates here mean little.", "No barrier was sought between the gas and its adsorbed state."], "run_times": ["a search for a fragment's poses with the learned potential PET-MAD (86 atoms): 1,029 s on 16 vCPUs (Intel Xeon).", "a search for a step's saddles with the learned potential PET-MAD (86 atoms): 1,675 s on 16 vCPUs (Intel Xeon).", "rev-vdW-DF2 search for a saddle and its ends in our DFT code, with the learned potential PET-MAD choosing the steps, 2 runs (86 atoms): 1,089 to 3,785 s each on 16 vCPUs (Intel Xeon).", "rev-vdW-DF2 relaxation of a slab in our DFT code (72 atoms): 53 s on 16 vCPUs (Intel Xeon).", "rev-vdW-DF2 single point on a slab in our DFT code, with a search for lower electronic states, 3 runs (72 to 86 atoms): 18 to 380 s each on 16 vCPUs (AMD EPYC, Intel Xeon).", "r²SCAN+rVV10 single point on a slab in our DFT code, with a search for lower electronic states, 2 runs (72 to 86 atoms): 163 to 322 s each on 16 vCPUs (AMD EPYC, Intel Xeon).", "optB88-vdW single point on a slab in our DFT code, with a search for lower electronic states, 2 runs (72 to 86 atoms): 32 to 53 s each on 16 vCPUs (AMD EPYC, Intel Xeon).", "RPBE single point on a slab in our DFT code, with a search for lower electronic states, 2 runs (72 to 86 atoms): 27 to 52 s each on 16 vCPUs (AMD EPYC, Intel Xeon).", "searches for saddles and their ends with a learned potential, and not DFT (86 atoms): 28 s on one shared H100.", "rev-vdW-DF2 force constants of an adsorbate by finite differences in our DFT code, 3 runs (86 atoms): 638 to 1,474 s each on 16 vCPUs (Intel Xeon)."]}